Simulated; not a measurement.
{"formula": "La2Ni3SnGe4", "space_group": "P-4m2", "property": "relaxed structure and formation energy", "method": {"name": "r²SCAN", "program": "dft", "known_error": "On alloys and other crystals with few anions or none in our tests, it missed measured formation enthalpies by 0.05 eV per atom and volumes by 1.5% on average. Its competing phases and elements may have used any of our builds. Put on one zero, their energies agreed within 0.13 meV per atom in nine of ten, but about one magnetic run in fifty ended in another state."}, "notes": ["A learned potential took the relaxation's first steps, and DFT finished it. No distortion of lower symmetry was looked for, except any that an order of spins or orbitals brings, so the crystal may be unstable against one.", "The values with spin–orbit coupling rest on a further run, with no atom moved. All the others leave it out.", "The hull is built from a list of measured and predicted phases of these elements, in the same method. Most of those were relaxed by a learned potential and then loosely by DFT, which in a few left the potential's cell as it was.", "In our tests the cohesive energies of 22 transition metals missed by 0.4 eV per atom on average, and a compound carries its elements' errors in proportion.", "The states at the Fermi level are averaged over about 0.1 eV.", "A label such as Ni1 counts that element's sites, in the structure's order.", "Our list of phases has no other structure of this formula, so none was compared.", "r²SCAN puts grey tin, the reference for Sn, about 0.1 eV per atom too far below white tin, the metal (against the real difference in Mehl et al., arXiv:2010.07168). So a metal's formation energy can be about 0.1 eV too high for each Sn atom, as our fit to measured intermetallics also finds, with a wide scatter. That changes its energy above the hull only where elemental Sn is a competing phase."], "values": {"formation_energy_eV_per_atom": -0.612, "energy_above_hull_meV_per_atom": 77, "cohesive_energy_eV_per_atom": 4.67, "band_gap_eV": 0.0, "states_at_fermi_level_per_eV_per_atom": 0.35, "unenhanced_sommerfeld_coefficient_mJ_per_K2_per_mol_of_atoms": 0.82, "density_g_per_cm3": 7.74, "volume_Å3_per_atom": 18.51, "magnetic_order": "none", "formation_energy_with_spin_orbit_eV_per_atom": -0.612, "band_gap_with_spin_orbit_eV": 0.0, "states_at_fermi_level_with_spin_orbit_per_eV_per_atom": 0.35, "dimensions_of_bonding": 3, "is_polar": false, "nearest_neighbours_Å": {"Ni–Ge": 2.35, "Sn–Ge": 2.68, "La–Ge": 3.19}, "neighbours": {"La": "8 Ge (4 at 3.19 and 4 at 3.20 Å), 7 Ni (4 at 3.24, 2 at 3.49 and 1 at 3.55 Å) and 2 Sn at 3.49 Å", "Ni1": "4 Ge at 2.68 Å, 4 Sn at 2.99 Å and 4 La at 3.49 Å", "Ni2": "5 Ge (1 at 2.35 and 4 at 2.42 Å) and 4 La at 3.24 Å", "Sn": "4 Ge at 2.68 Å, 4 Ni at 2.99 Å and 4 La at 3.49 Å", "Ge1 and Ge2": "4 Ni at 2.42 Å, 4 Ge at 2.99 Å and 4 La at 3.19 Å", "Ge3": "3 Ni (1 at 2.35 and 2 at 2.68 Å), 2 Sn at 2.68 Å and 4 La at 3.20 Å"}, "shortest_distances_of_other_pairs_Å": {"Ni–Ni": 3.79}, "lowest_mixture_of_other_formulas": [{"formula": "LaNiGe2", "space_group": "Cmcm", "share_of_atoms": 0.8, "formation_energy_eV_per_atom": -0.809, "structure_is_from": "the Materials Project"}, {"formula": "NiSn", "space_group": "P6_3/mmc", "share_of_atoms": 0.2, "formation_energy_eV_per_atom": -0.21}], "energy_above_that_mixture_meV_per_atom": 77}, "structure": {"cell": {"a": 4.236, "c": 10.318}, "sites": [["La", "2g", 0, 0.5, 0.2686], ["Ni", "1a", 0, 0, 0], ["Ni", "2g", 0, 0.5, 0.6127], ["Sn", "1b", 0.5, 0.5, 0], ["Ge", "1c", 0.5, 0.5, 0.5], ["Ge", "1d", 0, 0, 0.5], ["Ge", "2g", 0, 0.5, 0.8407]], "relaxed_in": "r²SCAN", "before_relaxation": {"source": "a calculated one from the Alexandria database", "space_group": "P-4m2", "cell": {"a": 4.261, "c": 10.399}, "sites": [["La", "2g", 0, 0.5, 0.2682], ["Ni", "1a", 0, 0, 0], ["Ni", "2g", 0, 0.5, 0.6133], ["Sn", "1b", 0.5, 0.5, 0], ["Ge", "1c", 0.5, 0.5, 0.5], ["Ge", "1d", 0, 0, 0.5], ["Ge", "2g", 0, 0.5, 0.8395]]}}, "notes_on_the_results": {"notes": ["The formation energy is relative to double hcp La, ferromagnetic fcc Ni, grey Sn and diamond Ge.", "No lower state came from starting with parallel or opposed spins."]}, "run_times": {"relaxation_and_ground_state": ["The learned potential PET-OMat, first guess at the structure, which DFT may not use (10 atoms): 7 s on 4 vCPUs (Intel Xeon).", "r²SCAN single point, 9 runs (10 atoms): from 10 s (196 k-points, light settings) to 39 s (196 k-points, spin-polarised, light settings) on 4 vCPUs (AMD EPYC), summing to 3.3 min.", "r²SCAN single point, 3 runs (20 atoms, spin-polarised, light settings): from 17 s (98 k-points) to 23 s (108 k-points) on 16 vCPUs (AMD EPYC), summing to 58 s.", "r²SCAN relaxation (10 atoms, 196 k-points, 4 steps): 29 s on 4 vCPUs (AMD EPYC).", "r²SCAN relaxation (10 atoms, 486 k-points, 4 steps): 17 s on 16 vCPUs (AMD EPYC).", "r²SCAN single point with band energies (10 atoms, 256 k-points, bands at 126 k-points): 13 s on 16 vCPUs (AMD EPYC).", "r²SCAN single point with density of states (10 atoms, 147 k-points, 1,176-point k-mesh for the density of states): 35 s on 4 vCPUs (AMD EPYC).", "r²SCAN+SOC single point with density of states (10 atoms, 147 k-points, 1,176-point k-mesh for the density of states): 40 s on 16 vCPUs (AMD EPYC).", "Together these used 52 vCPU-minutes."]}}